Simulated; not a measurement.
{"formula": "Ca2Zn7Ga", "space_group": "P-4m2", "property": "optical response and colour of a metal", "method": {"name": "r²SCAN", "program": "dft", "known_error": "In our tests on 21 metals, its reflectance near 633 nm missed the measured one by 4 percentage points in the median, but by 19 to 28 in copper, TiN and AuAl₂, and in an earlier test by 38 in VN."}, "notes": ["The spectrum is that of independent particles, without local fields or spin–orbit coupling. The free electrons' damping isn't calculated, but taken as 0.1 eV. The transitions between bands are smeared by 0.1 eV, and their lifetimes, which would smooth peaks and dips, are left out.", "A reflectance is a flat surface's at normal incidence, and the colour is that of its mirror reflection in daylight. They and ε are means over polarisations. The film is free-standing and has that mean ε, and the sunlight is AM1.5G. The sphere is far smaller than the wavelength, and a value for a range is a mean over photon energy. The dip is the lowest clear local minimum from 390 to 750 nm, and its place is only rough.", "The lowest plasmon is taken as the first energy at which ε₁ rises through zero with an ε₂ under 2, or under 5 if that zero is sharp. The strongest peak of energy loss can lie far higher. Over 8 eV ε₁ often grazes zero, so the plasmon can be many eV wide, and another zero could have counted. Its energy hasn't been tested against measurement."], "structure": {"cell": {"a": 4.176, "c": 10.65}, "sites": [["Ca", "2g", 0, 0.5, 0.2497], ["Zn", "1a", 0, 0, 0], ["Zn", "1b", 0.5, 0.5, 0], ["Zn", "1c", 0.5, 0.5, 0.5], ["Zn", "2g", 0, 0.5, 0.6364], ["Zn", "2g", 0, 0.5, 0.8672], ["Ga", "1d", 0, 0, 0.5]], "relaxed_in": "r²SCAN", "starting_structure": "a calculated one from the Alexandria database"}, "values": {"unscreened_plasma_energy_of_free_electrons_eV": 6.48, "least_unscreened_plasma_energy_over_polarisations_eV": 5.63, "polarisation_of_plasmon_and_onset": "across c", "lowest_plasmon_eV": 12.16, "interband_onset_eV": null, "reflectance_percent": {"450 nm": 61, "550 nm": 74, "633 nm": 71, "650 nm": 72}, "permittivity_at_633_nm": {"ε1": -14, "ε2": 16}, "dip_in_reflectance": {"wavelength_nm": 400, "reflectance_percent": 45}, "interband_ε2": {"0.5 eV": 67, "0.75 eV": 41, "1 eV": 23, "1.25 eV": 21, "1.5 eV": 18, "2 eV": 15, "3 eV": 6.7, "5 eV": 4.7}, "plasmonic_quality_−ε1/ε2_at_633_nm": 0.86, "colour_CIELAB": {"L*": 88, "a*": -6, "b*": 9, "C*": 11}, "sunlight_absorbed_by_an_opaque_piece_percent": 26, "daylight_through_a_10_nm_film_percent": 28, "width_of_hyperbolic_range_eV": 0.0, "absorption_of_a_small_sphere_in_water_um2_per_um3": {"400 to 700 nm": 23, "700 to 1350 nm": 3.6}, "mean_interband_ε2_from_800_to_2500_nm": 30}, "ground_state": {"method": "r²SCAN", "program": "dft", "energy_above_hull_meV_per_atom": 33, "magnetic_order": "none"}, "notes_on_the_results": {"notes": ["The free electrons' plasma energy is 6.48 eV (6.9 across c and 5.6 along c). The plasmon is given for light polarised across c, where the crystal conducts best. With the transitions between bands, the lowest plasmon lies at 12.16 eV, where that polarisation's ε₁ rises through zero and ε₂, with the free electrons' part, is 0.57.", "Up to 8 eV, the mean ε₂ of the transitions between bands has a local peak of 9.7 at 3.4 eV. For light polarised across c, the ε₂ of the transitions between bands is already over 1 at 0.3 eV, the lowest energy that is looked at, so no onset is given. A clear window, in which it stays under 1 just above the plasmon, is looked for only where the plasmon lies under 5 eV.", "Between 0.5 and 5 eV, a small sphere of it in water absorbs with its most prominent peak at 3.00 eV, where its cross-section for each volume is 42 μm² per μm³ and ε is −4.7 + 6.6i for the polarisation that absorbs most. By 5 eV that cross-section has risen further, to 110. The sphere's plasmon needs ε₁ near −3.5 and a small ε₂.", "From 2.91 eV to 3.28 eV, ε₁ is negative for one polarisation and positive for another. But to count as hyperbolic it has to be larger in size than ε₂ in both, and no such range is 0.05 eV wide. Within that stretch it comes nearest at 3.08 eV, where ε is −3.7 + 7.1i across c and 1.3 + 8.4i along c."]}, "run_times": {"this_property": ["r²SCAN single point with independent-particle optics (10 atoms, 324 k-points, 162-point k-mesh for the optics, 127 bands, k·p interpolation between the k-points): 1.7 min on 4 vCPUs (AMD EPYC)."]}}